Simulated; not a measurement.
{"formula": "K3B5O8(OH)2", "space_group": "Fdd2", "property": "spin–orbit splittings at the band edges", "method": {"name": "r²SCAN with spin–orbit coupling", "program": "dft", "known_error": "In our tests on 11 semiconductors with no atom heavier than tellurium, r²SCAN's split-off energies were typically 5% under the measured ones (in Carrier and Wei, arXiv:cond-mat/0403409), while its gaps are usually too narrow, and its spin splittings have had only one test against measurement (Sakano et al., arXiv:1205.3005)."}, "notes": ["The bands, and so the gap, were made self-consistent with spin–orbit coupling, with no atom moved.", "The remaining notes are on the crystal's structure and ground state.", "The gap in r²SCAN is typically 20 to 30% too narrow, by our tests."], "values": {"r²SCAN_gap_without_the_coupling_eV": 5.54, "r²SCAN_gap_with_the_coupling_eV": 5.54, "valence_top_at": "Γ", "conduction_bottom_at": "Γ", "valence_spin_splitting_meV": 0, "valence_spin_splitting_coefficient_α_eV_Å": "under 0.05", "conduction_spin_splitting_meV": 0, "conduction_spin_splitting_coefficient_α_eV_Å": "under 0.05"}, "structure": {"cell": {"a": 13.794, "b": 19.326, "c": 7.618}, "sites": [["K", "8a", 0, 0, 0], ["K", "16b", 0.0138, 0.2185, 0.0233], ["H", "16b", 0.1055, 0.36, 0.3301], ["B", "8a", 0, 0, 0.4933], ["B", "16b", 0.0468, 0.3818, 0.0916], ["B", "16b", 0.0689, 0.1077, 0.3546], ["O", "16b", 0.0043, 0.1477, 0.4546], ["O", "16b", 0.0531, 0.4516, 0.1101], ["O", "16b", 0.0693, 0.0371, 0.3804], ["O", "16b", 0.0889, 0.3366, 0.2066], ["O", "16b", 0.123, 0.39, 0.4909]], "relaxed_in": "r²SCAN", "starting_structure": "a calculated one from the Open Quantum Materials Database"}, "ground_state": {"method": "r²SCAN", "program": "dft", "energy_above_hull_meV_per_atom": 3, "magnetic_order": "none"}, "notes_on_the_results": {"notes": ["Without the coupling, neither edge is a threefold level that lies clear of the other bands, so no split-off energy is given.", "Spins at the valence edge: the band's two branches lie within 1 meV of each other. Near Γ they have no splitting that is linear in k, or one with a coefficient under 0.05 eV Å. The fit gives about 0.011, which is too small to be resolved here.", "Spins at the conduction edge: the band's two branches lie within 1 meV of each other. Near Γ they have no splitting that is linear in k, or one with a coefficient under 0.05 eV Å."]}, "run_times": {"this_property": ["r²SCAN+SOC single point with band energies (40 atoms, 3×3×3 k-mesh, with a search for the band edges over many further k-points): 2.7 min on 16 vCPUs (Intel Xeon)."]}}